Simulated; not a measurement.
{"formula": "SrPd3As", "space_group": "P4/nmm", "property": "optical response and colour of a metal", "method": {"name": "r²SCAN", "program": "dft", "known_error": "In our tests on 21 metals, its reflectance near 633 nm missed the measured one by 4 percentage points in the median, but by 19 to 28 in copper, TiN and AuAl₂, and in an earlier test by 38 in VN."}, "notes": ["The spectrum is that of independent particles, without local fields or spin–orbit coupling. The free electrons' damping isn't calculated, but taken as 0.1 eV. The transitions between bands are smeared by 0.1 eV, and their lifetimes, which would smooth peaks and dips, are left out.", "A reflectance is a flat surface's at normal incidence, and the colour is that of its mirror reflection in daylight. They and ε are means over polarisations. The film is free-standing and has that mean ε, and the sunlight is AM1.5G. The sphere is far smaller than the wavelength, and a value for a range is a mean over photon energy. The dip is the lowest clear local minimum from 390 to 750 nm, and its place is only rough.", "The lowest plasmon is taken as the first energy at which ε₁ rises through zero with an ε₂ under 2, or under 5 if that zero is sharp. The strongest peak of energy loss can lie far higher. Over 8 eV ε₁ often grazes zero, so the plasmon can be many eV wide, and another zero could have counted. Its energy hasn't been tested against measurement."], "structure": {"origin_choice": 2, "cell": {"a": 5.976, "c": 5.481}, "sites": [["Sr", "2a", 0.75, 0.25, 0], ["Pd", "2c", 0.25, 0.25, 0.1702], ["Pd", "4e", 0, 0, 0.5], ["As", "2c", 0.25, 0.25, 0.7333]], "relaxed_in": "r²SCAN", "starting_structure": "a calculated one, made by putting other elements into a structure from the Materials Project or the Crystallography Open Database and relaxing it with the learned potential PET-OMat"}, "values": {"unscreened_plasma_energy_of_free_electrons_eV": 3.22, "polarisation_of_plasmon_and_onset": "none, as they are those of the mean ε", "lowest_plasmon_eV": 12.54, "interband_onset_eV": null, "reflectance_percent": {"450 nm": 44, "550 nm": 50, "633 nm": 49, "650 nm": 48}, "permittivity_at_633_nm": {"ε1": 1.6, "ε2": 17}, "dip_in_reflectance": {"wavelength_nm": 430, "reflectance_percent": 43}, "interband_ε2": {"0.5 eV": 36, "0.75 eV": 23, "1 eV": 24, "1.25 eV": 20, "1.5 eV": 23, "2 eV": 17, "3 eV": 12, "5 eV": 4.8}, "colour_CIELAB": {"L*": 76, "a*": -3, "b*": 6, "C*": 6}, "sunlight_absorbed_by_an_opaque_piece_percent": 49, "daylight_through_a_10_nm_film_percent": 30, "width_of_hyperbolic_range_eV": 0.0, "absorption_of_a_small_sphere_in_water_um2_per_um3": {"400 to 700 nm": 19, "700 to 1350 nm": 6.3}, "mean_interband_ε2_from_800_to_2500_nm": 24}, "ground_state": {"method": "r²SCAN", "program": "dft", "energy_above_hull_meV_per_atom": 0, "magnetic_order": "none"}, "notes_on_the_results": {"notes": ["The free electrons' plasma energy is 3.22 eV (3.2 across c and 3.3 along c). The mean ε₁ first rises through zero at 0.73 eV, but with an ε₂ of 26 that is too damped to count as a plasmon. The lowest zero that is sharp, or has little loss, is the plasmon at 12.54 eV.", "Up to 8 eV, the mean ε₂ of the transitions between bands has a local peak of 37 at 0.5 eV. It is already over 1 at 0.3 eV, the lowest energy that is looked at, so no onset is given. A clear window, in which it stays under 1 just above the plasmon, is looked for only where the plasmon lies under 5 eV.", "At 633 nm, by axis, ε is 2.7 + 14i across c and −0.53 + 23i along c. Depending on the polarisation, it reflects 45% across c and 56% along c, a contrast of 11 points.", "The absorption of a small sphere of it in water has no strong, clear peak between 0.5 and 5 eV, but rises to 70 μm² per μm³ by 5 eV. The sphere's plasmon needs ε₁ near −3.5 and a small ε₂.", "From 1.91 eV to 2.89 eV, ε₁ is negative for one polarisation and positive for another, and that is the widest of several such stretches. But to count as hyperbolic it has to be larger in size than ε₂ in both, and no such range is 0.05 eV wide. Within that stretch it comes nearest at 2.68 eV, where ε is 3.0 + 12i across c and −3.8 + 7.6i along c."]}, "run_times": {"this_property": ["r²SCAN single point with independent-particle optics (10 atoms, 288 k-points, 177 bands, k·p interpolation between the k-points): 2.5 min on 4 vCPUs (AMD EPYC)."]}}